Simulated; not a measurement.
{"formula": "Nb4GeB2P", "space_group": "P-6m2", "property": "orbital make-up of the electronic states", "method": {"name": "r²SCAN, with Löwdin's projections of the states", "program": "our DFT code", "known_error": "In our tests on 61 crystals, our DFT code and VASP agreed within 0.05 eV on a centre and 1 point on a share nine times in ten, but another choice of orbitals often changes a share by 10 to 60% of itself, and typically moves a centre by 0.1 eV, or by 0.3 for an early metal's d and 0.7 for a metal's p."}, "notes": ["Our DFT code projects the states on free atoms' orbitals, made orthogonal by Löwdin's method, and our own script averages over energy, so counts and shares are approximate.", "A shell's centre is the mean energy of the middle 80% of its filled states, over all its element's atoms, and its marks are the means around their 10% and 90% points. Its count includes its share of the bonds, so a formally empty shell has one too.", "Energies are from the Fermi level, and states are counted down to −17 eV. A shell may have gaps between its marks, so its centre is a mean and needn't be a level. Weight in a distant band can pull a mark far out, and the centre too.", "Densities of states are of both spins, and are converged to about 5%, except beside narrow peaks and in dips. Those at the Fermi level are averaged over about 0.1 eV, so beside a steep edge they take in its tail.", "The rest of the states lies in shells that aren't named, such as most elements' outer s, or in no orbital, as between the atoms. Most metals' empty p shells aren't projected on, so their neighbours' counts and shares take in part of that weight."], "values": {"filled_shells": {"Nb 4d": {"electrons_per_atom": 4.2, "centre_eV": -2.96, "lower_mark_eV": -6.9, "upper_mark_eV": -0.8}, "Ge 4s": {"electrons_per_atom": 1.4, "centre_eV": -8.81, "lower_mark_eV": -10.5, "upper_mark_eV": -5.5}, "Ge 4p": {"electrons_per_atom": 2.7, "centre_eV": -2.96, "lower_mark_eV": -5.9, "upper_mark_eV": -1.2}, "B 2p": {"electrons_per_atom": 2.4, "centre_eV": -2.99, "lower_mark_eV": -4.9, "upper_mark_eV": -1.8}, "P 3p": {"electrons_per_atom": 3.5, "centre_eV": -3.9, "lower_mark_eV": -5.9, "upper_mark_eV": -1.7}}, "states_at_the_fermi_level_per_eV_per_atom": 0.39, "mean_states_per_eV_per_atom_in_ranges_from_the_fermi_level": {"−1.5 to 0 eV": 0.36, "−0.3 to 0 eV": 0.41, "0 to 0.3 eV": 0.35, "0 to 1.5 eV": 0.36}, "shares_at_the_fermi_level_percent": {"Nb 4d": 78, "Ge 4p": 12, "B 2p": 5, "P 3p": 2, "the rest": 3}, "states_at_the_fermi_level_per_eV_per_atom_of_its_element": {"Nb 4d": 0.6, "Ge 4s": 0.015, "Ge 4p": 0.36, "B 2p": 0.074, "P 3p": 0.072}}, "structure": {"cell": {"a": 3.32, "c": 12.197}, "sites": [["Nb", "2g", 0, 0, 0.361], ["Nb", "2h", "1/3", "2/3", 0.1586], ["Ge", "1a", 0, 0, 0], ["B", "2i", "2/3", "1/3", 0.2573], ["P", "1d", "1/3", "2/3", 0.5]], "relaxed_in": "r²SCAN", "starting_structure": "a calculated one from the Open Quantum Materials Database"}, "ground_state": {"method": "r²SCAN", "program": "our DFT code", "energy_above_hull_meV_per_atom": 68, "magnetic_order": "none"}, "notes_on_the_results": {"notes": ["Within 1.5 eV of the Fermi level the density of states, per eV and atom and averaged over about 0.1 eV, is highest (0.47) at the upper end of that range. Within 1.5 eV of the Fermi level it is lowest (0.18) at −0.50 eV."]}, "run_times": {"this_property": ["Our DFT code, r²SCAN single point with density of states (8 atoms, 432 k-points, 3,174-point k-mesh for the density of states): 60 s on 4 vCPUs (AMD EPYC)."]}}